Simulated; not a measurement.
{"property": "how strain changes a point defect's energies", "host": "hcp Ru", "formula": "Ru", "defect": "Mg on a site of Ru", "symbol": "Mg_Ru", "method": "Plane-wave PAW DFT, in a supercell of 96 sites with 6×6×6 k-points, Methfessel–Paxton smearing of 0.2 eV and the defect's own symmetry, at 0 K and without vibrations, dispersion or spin–orbit coupling. It started on that site and was rattled and relaxed, and no other site was searched. PBEsol relaxed the atoms to 0.005 eV/Å without strain, and to 0.01 at each strain of the series. r²SCAN and RPBE each moved the atoms again, without strain. Each method has its own lattice and elastic constants, and its cutoff's middle is 390 eV in PBEsol, 450 eV in r²SCAN and 390 eV in RPBE. Each relaxed cell was searched for lower electronic states of that symmetry. A strained one starts from the unstrained structure and magnetic order, so another form may come lower under strain. Dipoles come from the stress less the perfect supercell's, averaged over the defect's own symmetry.", "known_error": "On about 4×4×4 k-points the main method (PBEsol, or RPBE in Fe, Co and Ni) missed 63 measured volumes of solutes and vacancies in elemental metals by just over 25% of their mean size on average, with every clear sign right, which narrowly fails a mark that was set beforehand. It was worst in iron and for both vacancies that were checked, whose contractions came out about twice the measured ones. No compound was checked. The series' departures from straight lines depend on the k-mesh, and are unsure.", "definitions": "Strain and stress are positive in tension. The conventional cell's a lies along x and its b in the plane of x and y, and tensors are listed as xx, yy, zz, yz, xz and xy. The elastic dipole is minus the formation energy's slope in the strain, with the atoms' chemical potentials fixed. The relaxation volume is that energy's slope in the pressure, where 1 Å³ is 6.24 meV/GPa. It's the crystal's change of volume at a fixed number of sites. An atom's listed neighbours are only its nearest, and may leave out bonds that are over about a tenth longer. Under biaxial strain the crystal is a film on the named plane with a free face, and under uniaxial stress a bar along the named direction with free sides, both by linear elasticity.", "notes": ["In this host the slopes under biaxial strain or uniaxial stress may depend on the k-mesh. In three of eight repeats on a finer k-mesh in non-cubic metals, a single defect's slope under biaxial strain or uniaxial stress moved by 12 to 17%, while its volume held."], "host_crystal": {"space_group": "P6_3/mmc", "a_b_c_Å": {"PBEsol": [2.691, 2.691, 4.247], "r²SCAN": [2.704, 2.704, 4.262], "RPBE": [2.734, 2.734, 4.312]}, "volume_per_atom_Å3": {"PBEsol": 13.32, "r²SCAN": 13.49, "RPBE": 13.96}, "bulk_modulus_GPa": {"PBEsol": 347, "r²SCAN": 338, "RPBE": 296}, "elastic_constants_in_PBEsol_GPa": {"C11": 630, "C12": 203, "C13": 189, "C33": 711, "C44": 209, "C66": 214}}, "structure_in_PBEsol": {"point_group_within_0.04_Å": "-6m2", "in_words": "One Mg has 12 Ru at 2.68 to 2.73 Å, and lies on a site of Ru, which in the perfect crystal has 12 neighbours at a mean 2.66 Å.", "nearest_atoms_Å": ["Mg 0.00 0.00 0.00", "Ru 1.36 -0.79 2.17", "Ru 1.36 -0.79 -2.17", "Ru 0.00 1.57 2.17", "Ru -1.36 -0.79 2.17", "Ru 0.00 1.57 -2.17", "Ru -1.36 -0.79 -2.17", "Ru -1.37 2.36 0.00", "Ru -2.73 0.00 0.00", "Ru 1.36 -2.36 0.00", "Ru 2.73 0.00 0.00", "Ru -1.36 -2.36 0.00", "Ru 1.37 2.36 0.00"]}, "Bader_charges_and_volumes_in_PBEsol": "Mg +1.54 e and 4.8 Å³", "elastic_dipole_eV": {"PBEsol": [3.8, 3.8, 8.2, 0.0, 0.0, 0.0], "r²SCAN": [3.6, 3.6, 8.3, 0.0, 0.0, 0.0], "RPBE": [3.9, 3.9, 8.2, 0.0, 0.0, 0.0]}, "relaxation_volume_Å3": {"PBEsol": 2.4, "r²SCAN": 2.4, "RPBE": 2.8}, "slopes_of_the_formation_energy": {"meV_per_%_of_biaxial_strain": {"(0 0 1)": {"PBEsol": -31, "r²SCAN": -27, "RPBE": -36}}, "meV_per_%_of_strain_under_uniaxial_stress": {"[1 0 0]": {"PBEsol": -12, "r²SCAN": -10, "RPBE": -13}}}, "agreement_of_the_methods": "Each of the defect's volumes and slopes has 3 methods. Of the 3 that aren't close to zero, they agree on every sign, and their range is a median 23% of the largest size.", "series_in_PBEsol": {"hydrostatic_pressure": {"volume_change_%": [-1.5, 0.0, 1.5], "pressure_GPa": [5.41, 0.0, -5.01], "defect": {"change_in_formation_energy_meV": [73, 0, -81], "mean_distance_from_Mg_to_its_12_nearest_Ru_Å": [2.686, 2.704, 2.722]}}, "biaxial_strain_on_(0 0 1)": {"strain_%": [-2.0, -1.0, 0.0, 1.0, 2.0], "stress_GPa": [-16.55, -7.79, 0.0, 6.87, 12.88], "volume_change_per_unit_strain": 1.47, "defect": {"change_in_formation_energy_meV": [42, 26, 0, -38, -92], "mean_distance_from_Mg_to_its_12_nearest_Ru_Å": [2.672, 2.688, 2.704, 2.72, 2.737]}}, "uniaxial_stress_along_[1 0 0]": {"strain_%": [-1.0, 0.0, 1.0], "stress_GPa": [-5.65, 0.0, 5.15], "volume_change_per_unit_strain": 0.54, "defect": {"change_in_formation_energy_meV": [6, 0, -16], "mean_distance_from_Mg_to_its_12_nearest_Ru_Å": [2.698, 2.704, 2.71]}}}, "run_times": ["PBEsol relaxation, in the DFT code (96 atoms): 32 s on 32 vCPUs (AMD EPYC).", "PBEsol relaxation and search for lower states of the perfect supercell, in the DFT code (96 atoms): 78 s on 32 vCPUs (AMD EPYC).", "PBEsol relaxation and search for lower states, in the DFT code (96 atoms): 220 s on 32 vCPUs (AMD EPYC).", "PBEsol relaxations and searches for lower states under strain of the perfect supercell, in the DFT code, 3 runs (96 atoms): 152 to 347 s each on 32 vCPUs (AMD EPYC).", "PBEsol relaxations and searches for lower states under strain, in the DFT code, 3 runs (96 atoms): 554 to 1,085 s each on 32 vCPUs (AMD EPYC).", "r²SCAN relaxation and search for lower states of the perfect supercell, in the DFT code (96 atoms): 107 s on 32 vCPUs (AMD EPYC).", "r²SCAN relaxation and search for lower states, in the DFT code (96 atoms): 398 s on 32 vCPUs (AMD EPYC).", "RPBE relaxation and search for lower states of the perfect supercell, in the DFT code (96 atoms): 71 s on 32 vCPUs (AMD EPYC).", "RPBE relaxation and search for lower states, in the DFT code (96 atoms): 242 s on 32 vCPUs (AMD EPYC)."]}